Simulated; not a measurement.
{"formula": "Gd2Si2O7", "space_group": "Pnma", "property": "lattice thermal conductivity", "of": {"temperature_K": 600}, "method": {"name": "the phonons' Boltzmann equation with three-phonon, four-phonon and isotope scattering but none by spins, and wave-like tunnelling between branches, on forces from r²SCAN", "program": "The DFT code, phono3py 4.13 and FourPhonon 1.3, with our own scripts for the force constants", "known_error": "In our test of r²SCAN near 300 K on 44 crystals that are bonded in three dimensions, it lay typically 13% above single crystals' measured values and 50% above polycrystals', and one in ten was off by a factor of 2. None of those was a metal or a magnet, or held hydrogen."}, "notes": ["The conductivity is a mean over directions, for the perfect lattice as it is at 0 K, whether or not that survives to this temperature.", "The force constants were fitted to the forces in 36 randomly displaced supercells, with Born charges found by perturbation theory with PBEsol, on the crystal as relaxed in that.", "The forces are those of the antiferromagnetic state that was calculated, at 0 K. Heat that the spins carry is left out, and so is their scattering of phonons. That scattering would lower the lattice's part, above all where the spins are disordered. In our test at 300 K, MnF₂, MnO and MnTe, and NiO and Fe₂O₃ with a U, came out at 0.7 to 1.4 times their measured conductivities, but Cr₂O₃ at 3.4 times.", "The strongest bonds set the cubic forces' share, which says little of a loosely held atom.", "The carriers' medians are weighted by the heat that each mode carries, and that of the free path needn't be the product of the other two. These medians follow whichever modes still carry the heat, so more scattering can raise them.", "Branches are counted from the lowest at each wavevector.", "The phonons' mesh has 105 wavevectors, and a listed mode's share of the heat is that of all its equivalent wavevectors together. The modes nearest Γ also stand for the longer waves that the mesh misses, so their shares, and those of the lowest frequencies, depend on the mesh.", "Tunnelling between branches is in the conductivity, and is left out of the shares of the heat and of the medians. Tunnelling isn't calculated again for any figure in grains, with one isotope or without four-phonon scattering.", "The grains' walls are taken to scatter every phonon.", "The heat capacity and the diffusivity too are the vibrations' alone.", "Wavevectors q are in the reciprocal axes of the conventional cell.", "The remaining notes are on the crystal's structure and ground state.", "The gap in r²SCAN is typically 20 to 30% too narrow, by our tests.", "r²SCAN can choose the wrong magnetic order, or give one to a crystal that really has none."], "caution": "The crystal's structure or ground state is in some doubt; see the notes after the results.", "structure": {"cell": {"a": 13.864, "b": 8.29, "c": 5.066}, "sites": [["Gd", "8d", 0.1255, 0.0082, 0.1617], ["Si", "4c", 0.18, 0.25, 0.6233], ["Si", "4c", 0.461, 0.25, 0.1237], ["O", "4c", 0.0796, 0.25, 0.442], ["O", "4c", 0.1546, 0.25, 0.9328], ["O", "4c", 0.4011, 0.25, 0.8503], ["O", "8d", 0.0471, 0.584, 0.7891], ["O", "8d", 0.2317, 0.0883, 0.5162]], "relaxed_in": "r²SCAN", "starting_structure": "a measured one from the Crystallography Open Database"}, "values": {"conductivity_W_per_m_K": 2.5, "conductivity_by_axis_W_per_m_K": {"a": 2.2, "b": 2.9, "c": 2.5}, "isotopically_pure_conductivity_W_per_m_K": 2.6, "conductivity_in_100_nm_grains_W_per_m_K": 2.0, "lattice_thermal_diffusivity_mm2_per_s": 0.92, "isochoric_heat_capacity_MJ_per_m3_K": 2.77, "heat_carriers": {"median_free_path_nm": 27, "median_speed_km_per_s": 2.9, "median_lifetime_ps": 7.5, "percent_of_heat_capacity_that_carries_half_the_heat": 0.47}, "frequency_below_which_heat_is_carried_cm-1": {"50%": 52, "90%": 141}, "percent_of_heat_by_frequency_cm-1": {"0 to 50": 44, "50 to 100": 39, "100 to 150": 8, "150 to 200": 2, "200 to 250": 1, "250 to 300": 1, "over 300": 5}, "percent_of_heat_by_branch": {"1": 28, "2": 21, "3": 14, "4": 3, "5": 7, "6": 3, "7 to 132": 23}, "modes_that_carry_the_most_heat": [{"branch": 3, "at": "q = (0, 1/5, 0)", "equivalent_wavevectors": 2, "frequency_cm-1": 49, "speed_km_per_s": 5.9, "lifetime_ps": 11, "percent_of_heat": 4.2}, {"branch": 3, "at": "q = (0, 0, 1/7)", "equivalent_wavevectors": 2, "frequency_cm-1": 50, "speed_km_per_s": 5.0, "lifetime_ps": 10, "percent_of_heat": 3.7}, {"branch": 1, "at": "q = (1/3, 0, 0)", "equivalent_wavevectors": 2, "frequency_cm-1": 27, "speed_km_per_s": 3.2, "lifetime_ps": 28, "percent_of_heat": 3.4}, {"branch": 5, "at": "q = (1/3, 1/5, 0)", "equivalent_wavevectors": 4, "frequency_cm-1": 67, "speed_km_per_s": 5.0, "lifetime_ps": 6.3, "percent_of_heat": 3.3}, {"branch": 1, "at": "q = (1/3, 1/5, 0)", "equivalent_wavevectors": 4, "frequency_cm-1": 35, "speed_km_per_s": 2.9, "lifetime_ps": 18, "percent_of_heat": 3.2}, {"branch": 2, "at": "q = (1/3, 0, 0)", "equivalent_wavevectors": 2, "frequency_cm-1": 27, "speed_km_per_s": 3.2, "lifetime_ps": 24, "percent_of_heat": 3.1}, {"branch": 2, "at": "q = (0, 1/5, 0)", "equivalent_wavevectors": 2, "frequency_cm-1": 34, "speed_km_per_s": 4.1, "lifetime_ps": 16, "percent_of_heat": 3.0}, {"branch": 1, "at": "q = (1/3, 0, 1/7)", "equivalent_wavevectors": 4, "frequency_cm-1": 36, "speed_km_per_s": 2.8, "lifetime_ps": 17, "percent_of_heat": 2.9}], "heat_capacity_weighted_anharmonic_linewidth_percent_of_frequency": 3.8, "cubic_forces_at_classical_thermal_displacements_percent_of_harmonic": 20, "four_phonon_percent_of_heat_carrying_phonons_scattering": 9, "tunnelling_percent_of_conductivity": 20}, "ground_state": {"method": "r²SCAN", "program": "dft", "energy_above_hull_meV_per_atom": 0, "magnetic_order": "antiferromagnetic", "kind_of_order_is_decided_in_this_method": false}, "notes_on_the_results": {"notes": ["The conductivity would be 8% higher without four-phonon scattering, and unchanged in the relaxation-time approximation.", "Our own correction for the longest sound waves, which phono3py's mesh samples poorly, gives 17% of the conductivity.", "A separate calculation of its harmonic spectrum, by frozen waves, found no imaginary mode at its own wavevectors.", "The remaining notes are on the crystal's structure and ground state.", "The crystal's relaxation began in space group Pna2_1 with 44 atoms in the primitive cell, and ended within 0.03 Å of the higher symmetry of space group Pnma.", "The magnetic order is undecided, since the lowest states are too close to rank with confidence."]}, "run_times": {"this_property": ["Drawing of randomly displaced supercells: 4 s on 4 vCPUs (Intel Xeon).", "r²SCAN single point, 40 runs (spin-polarised): from 30 s (132 atoms, 2 k-points) to 2.7 min (220 atoms, 4 k-points) on 16 vCPUs, summing to 46 min.", "PBEsol single point, 2 runs (44 atoms, spin-polarised): 55 s (24 k-points) and 1.9 min (72 k-points) on 4 vCPUs.", "PBEsol relaxation (44 atoms, 24 k-points, spin-polarised, 8 steps): 3.1 min on 16 vCPUs (AMD EPYC).", "PBEsol single point with band energies (44 atoms, 72 k-points, bands at 78 k-points, spin-polarised): 2.2 min on 16 vCPUs (AMD EPYC).", "PBEsol single point with band energies (44 atoms, 72 k-points, bands at 32 k-points, spin-polarised): 5 s on one H100 GPU.", "PBEsol DFPT permittivity and Born charges with their ground state (44 atoms, 24 k-points, spin-polarised): 9.9 min on 16 vCPUs (AMD EPYC).", "phono3py and FourPhonon, phonon Boltzmann transport with three-phonon scattering and randomly sampled four-phonon processes, after a fit of force constants to given forces (44 atoms, 105 three-phonon q-points): 8.3 min on 16 vCPUs (AMD EPYC).", "Together these used 19 vCPU-hours and 5 s of an H100."]}}